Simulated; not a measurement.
{"formula": "Cs3KCd2F9", "space_group": "P-3m1", "property": "Bader charges", "method": {"name": "r²SCAN, with Bader's analysis of the density", "program": "our DFT code", "known_error": "In our tests on over 100 crystals, our DFT code's and VASP's mean charges of an element differed by 0.01 e in the median, and by about 0.3 e at most, in perchlorates, where our DFT code's match a calculation with all the electrons."}, "notes": ["A Bader charge is not an oxidation state: in a salt it's usually smaller, and in an alloy it also counts how the atoms share the space.", "Our own script averages the atoms' charges, and gives any maximum of the density on a bond between two like atoms of a non-metal or metalloid to those atoms.", "Electrons between the atoms, as in an electride, count as an atom's unless the density has a maximum there.", "The remaining notes are on the crystal's structure and ground state.", "Without a U, r²SCAN can turn an insulating oxide or halide with moments into a metal.", "r²SCAN can give a metal moments that are too large, or that the real one lacks, and can choose the wrong order."], "caution": "The crystal's structure or ground state is in some doubt; see the notes after the results.", "values": {"mean_charges_e": {"Cs": 0.92, "K": 0.88, "Cd": 1.57, "F": -0.75}, "mean_basin_volumes_Å3": {"Cs": 34.1, "K": 17.2, "Cd": 13.3, "F": 15.8}}, "structure": {"cell": {"a": 6.453, "c": 7.984}, "sites": [["Cs", "1a", 0, 0, 0], ["Cs", "2d", "1/3", "2/3", 0.3462], ["K", "1b", 0, 0, 0.5], ["Cd", "2d", "1/3", "2/3", 0.8486], ["F", "3e", 0.5, 0, 0], ["F", "6i", 0.1777, 0.8223, 0.6926]], "relaxed_in": "r²SCAN", "starting_structure": "a calculated one from the Alexandria database"}, "ground_state": {"method": "r²SCAN", "program": "our DFT code", "energy_above_hull_meV_per_atom": 2, "magnetic_order": "ferromagnetic", "kind_of_order_is_decided_in_this_method": false}, "notes_on_the_results": {"notes": ["The remaining notes are on the crystal's structure and ground state.", "The magnetic order is undecided, since a rougher run with opposed spins, which are slight within the atomic spheres, ended near or below parallel spins and wasn't followed up.", "The ground state's Fermi level lies about 0.2 eV below a gap of about 5.1 eV, with 1 hole between them for every 15 atoms."]}, "run_times": {"this_property": ["Our DFT code, r²SCAN single point with Bader charges (15 atoms, 448 k-points, spin-polarised): 57 s on 16 vCPUs (Intel Xeon)."]}}